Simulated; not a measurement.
{"formula": "K2MnF5·H2O", "space_group": "P2_1/m", "property": "infrared spectrum", "method": {"name": "r²SCAN+U (U = 1.7 eV on Mn), from the harmonic vibrations at Γ and the Born charges, with those charges from Berry phases, and with the electronic permittivity in HSE06", "program": "dft", "known_error": "In our tests of r²SCAN on 200 measured infrared and Raman lines of 41 crystals, half of the frequencies were within 1.6% and nine in ten within 7%, soft ones worst, but no intensity was compared with a measurement; none of those tests was on a magnet."}, "notes": ["In our tests HSE06's electronic permittivity was 5% below the measured one in MnO, and 7 to 25% below PBEsol+U's in four oxides.", "By symmetry, the optical modes are 17Ag + 13Bg, seen in Raman spectra alone; and 15Au + 18Bu, seen in infrared spectra alone.", "Only a few kinds of bond are examined in naming a mode's motion, so it may also stretch others.", "The lines are at their harmonic, transverse frequencies. Stability away from Γ wasn't calculated. Intensities are areas, averaged over directions and for a mole of the formula as it's written. A relative one has the largest as 100, and is null where symmetry forbids the line. Brackets give the direction of the field that is absorbed. Only the main shares of the kinetic energy are given.", "Harmonic stretches of bonds to H lie several per cent above the real ones.", "The remaining notes are on the crystal's structure and ground state.", "In our tests on five chlorides and bromides, the gap in r²SCAN with a U was up to 1.5 eV too narrow. We have tested no fluoride, whose gap may be several eV too narrow.", "r²SCAN+U can choose the wrong magnetic order, or give one to a crystal that really has none."], "caution": "Some of these results are doubtful; see the notes after them.", "structure": {"cell": {"a": 5.87, "b": 8.254, "c": 6.102, "beta": 96.93}, "sites": [["K", "2e", 0.0853, 0.25, 0.5269], ["K", "2e", 0.4993, 0.25, 0.1023], ["Mn", "2a", 0, 0, 0], ["O", "2e", 0.5661, 0.25, 0.5533], ["H", "4f", 0.3663, 0.6551, 0.3691], ["F", "2e", 0.946, 0.25, 1.0171], ["F", "4f", 0.2016, 0.0112, 0.2639], ["F", "4f", 0.2436, 0.0329, 0.8394]], "relaxed_in": "r²SCAN+U (U = 1.7 eV on Mn)", "starting_structure": "a measured one from the Crystallography Open Database"}, "values": {"infrared_active_lines": 33, "strongest_line_cm-1": 3590, "its_intensity_km_per_mol": 982, "total_intensity_km_per_mol": 3887, "highest_polar_longitudinal_frequency_cm-1": 3613, "lines": [{"frequency_cm-1": 26, "symmetry": "Ag", "relative_intensity": null, "raman_active": true, "kinetic_energy": "F 58%, K 35%"}, {"frequency_cm-1": 53, "symmetry": "Ag", "relative_intensity": null, "raman_active": true, "kinetic_energy": "F 81%"}, {"frequency_cm-1": 74, "symmetry": "Ag", "relative_intensity": null, "raman_active": true, "kinetic_energy": "K 71%, O 17%"}, {"frequency_cm-1": 78, "symmetry": "Bg", "relative_intensity": null, "raman_active": true, "kinetic_energy": "F 89%"}, {"frequency_cm-1": 82, "symmetry": "Bu (⊥ b)", "relative_intensity": 2, "raman_active": false, "kinetic_energy": "K 52%, O 20%, F 15%"}, {"frequency_cm-1": 84, "symmetry": "Au (∥ b)", "relative_intensity": 0, "raman_active": false, "kinetic_energy": "F 44%, K 37%, Mn 19%"}, {"frequency_cm-1": 90, "symmetry": "Ag", "relative_intensity": null, "raman_active": true, "kinetic_energy": "F 58%, K 33%"}, {"frequency_cm-1": 91, "symmetry": "Au (∥ b)", "relative_intensity": 0, "raman_active": false, "kinetic_energy": "F 49%, Mn 27%, K 20%"}, {"frequency_cm-1": 105, "symmetry": "Bu (⊥ b)", "relative_intensity": 0, "raman_active": false, "kinetic_energy": "K 73%"}, {"frequency_cm-1": 106, "symmetry": "Bu (⊥ b)", "relative_intensity": 8, "raman_active": false, "kinetic_energy": "K 50%, F 45%"}, {"frequency_cm-1": 114, "symmetry": "Ag", "relative_intensity": null, "raman_active": true, "kinetic_energy": "F 46%, K 39%"}, {"frequency_cm-1": 117, "symmetry": "Bg", "relative_intensity": null, "raman_active": true, "kinetic_energy": "K 66%, F 25%"}, {"frequency_cm-1": 119, "symmetry": "Au (∥ b)", "relative_intensity": 0, "raman_active": false, "kinetic_energy": "K 42%, F 33%, Mn 23%"}, {"frequency_cm-1": 132, "symmetry": "Ag", "relative_intensity": null, "raman_active": true, "kinetic_energy": "K 89%"}, {"frequency_cm-1": 133, "symmetry": "Bg", "relative_intensity": null, "raman_active": true, "kinetic_energy": "K 58%, F 22%, O 17%"}, {"frequency_cm-1": 135, "symmetry": "Au (∥ b)", "relative_intensity": 8, "raman_active": false, "kinetic_energy": "K 62%, F 19%"}, {"frequency_cm-1": 143, "symmetry": "Bu (⊥ b)", "relative_intensity": 9, "raman_active": false, "kinetic_energy": "K 74%, F 21%"}, {"frequency_cm-1": 145, "symmetry": "Bu (⊥ b)", "relative_intensity": 6, "raman_active": false, "kinetic_energy": "O 60%, K 28%", "motion": "shifts H₂O groups"}, {"frequency_cm-1": 148, "symmetry": "Ag", "relative_intensity": null, "raman_active": true, "kinetic_energy": "K 68%, F 29%"}, {"frequency_cm-1": 154, "symmetry": "Ag", "relative_intensity": null, "raman_active": true, "kinetic_energy": "O 49%, K 37%"}, {"frequency_cm-1": 159, "symmetry": "Bg", "relative_intensity": null, "raman_active": true, "kinetic_energy": "K 47%, F 26%, O 24%"}, {"frequency_cm-1": 166, "symmetry": "Au (∥ b)", "relative_intensity": 0, "raman_active": false, "kinetic_energy": "F 47%, O 32%"}, {"frequency_cm-1": 166, "symmetry": "Bu (⊥ b)", "relative_intensity": 0, "raman_active": false, "kinetic_energy": "F 64%, Mn 15%"}, {"frequency_cm-1": 175, "symmetry": "Bu (⊥ b)", "relative_intensity": 2, "raman_active": false, "kinetic_energy": "F 64%, K 24%"}, {"frequency_cm-1": 189, "symmetry": "Bg", "relative_intensity": null, "raman_active": true, "kinetic_energy": "F 84%"}, {"frequency_cm-1": 202, "symmetry": "Bu (⊥ b)", "relative_intensity": 0, "raman_active": false, "kinetic_energy": "F 57%, O 25%"}, {"frequency_cm-1": 206, "symmetry": "Ag", "relative_intensity": null, "raman_active": true, "kinetic_energy": "O 45%, F 37%"}, {"frequency_cm-1": 206, "symmetry": "Bu (⊥ b)", "relative_intensity": 0, "raman_active": false, "kinetic_energy": "F 76%"}, {"frequency_cm-1": 226, "symmetry": "Au (∥ b)", "relative_intensity": 0, "raman_active": false, "kinetic_energy": "F 56%, O 27%"}, {"frequency_cm-1": 236, "symmetry": "Bg", "relative_intensity": null, "raman_active": true, "kinetic_energy": "F 56%, O 38%"}, {"frequency_cm-1": 247, "symmetry": "Bu (⊥ b)", "relative_intensity": 0, "raman_active": false, "kinetic_energy": "F 58%, O 26%"}, {"frequency_cm-1": 249, "symmetry": "Ag", "relative_intensity": null, "raman_active": true, "kinetic_energy": "F 98%"}, {"frequency_cm-1": 256, "symmetry": "Au (∥ b)", "relative_intensity": 3, "raman_active": false, "kinetic_energy": "F 75%, Mn 23%"}, {"frequency_cm-1": 265, "symmetry": "Ag", "relative_intensity": null, "raman_active": true, "kinetic_energy": "F 70%, O 25%"}, {"frequency_cm-1": 272, "symmetry": "Au (∥ b)", "relative_intensity": 21, "raman_active": false, "kinetic_energy": "F 63%, Mn 30%"}, {"frequency_cm-1": 272, "symmetry": "Bu (⊥ b)", "relative_intensity": 1, "raman_active": false, "kinetic_energy": "F 78%, Mn 20%"}, {"frequency_cm-1": 281, "symmetry": "Bg", "relative_intensity": null, "raman_active": true, "kinetic_energy": "F 99%"}, {"frequency_cm-1": 283, "symmetry": "Au (∥ b)", "relative_intensity": 5, "raman_active": false, "kinetic_energy": "F 73%, Mn 18%"}, {"frequency_cm-1": 291, "symmetry": "Ag", "relative_intensity": null, "raman_active": true, "kinetic_energy": "F 98%"}, {"frequency_cm-1": 294, "symmetry": "Bu (⊥ b)", "relative_intensity": 2, "raman_active": false, "kinetic_energy": "F 71%, Mn 19%"}, {"frequency_cm-1": 317, "symmetry": "Bg", "relative_intensity": null, "raman_active": true, "kinetic_energy": "F 98%", "motion": "stretches Mn–F"}, {"frequency_cm-1": 352, "symmetry": "Ag", "relative_intensity": null, "raman_active": true, "kinetic_energy": "F 98%", "motion": "stretches Mn–F"}, {"frequency_cm-1": 366, "symmetry": "Bu (⊥ b)", "relative_intensity": 1, "raman_active": false, "kinetic_energy": "Mn 60%, F 39%"}, {"frequency_cm-1": 402, "symmetry": "Au (∥ b)", "relative_intensity": 19, "raman_active": false, "kinetic_energy": "F 91%", "motion": "stretches Mn–F"}, {"frequency_cm-1": 412, "symmetry": "Bg", "relative_intensity": null, "raman_active": true, "kinetic_energy": "F 99%", "motion": "stretches Mn–F"}, {"frequency_cm-1": 528, "symmetry": "Ag", "relative_intensity": null, "raman_active": true, "kinetic_energy": "F 100%", "motion": "stretches Mn–F"}, {"frequency_cm-1": 532, "symmetry": "Au (∥ b)", "relative_intensity": 0, "raman_active": false, "kinetic_energy": "F 54%, Mn 42%", "motion": "stretches Mn–F"}, {"frequency_cm-1": 538, "symmetry": "Bg", "relative_intensity": null, "raman_active": true, "kinetic_energy": "F 96%", "motion": "stretches Mn–F"}, {"frequency_cm-1": 538, "symmetry": "Bu (⊥ b)", "relative_intensity": 45, "raman_active": false, "kinetic_energy": "F 54%, Mn 44%", "motion": "stretches Mn–F"}, {"frequency_cm-1": 559, "symmetry": "Au (∥ b)", "relative_intensity": 11, "raman_active": false, "kinetic_energy": "H 93%", "motion": "turns H₂O groups"}, {"frequency_cm-1": 574, "symmetry": "Au (∥ b)", "relative_intensity": 0, "raman_active": false, "kinetic_energy": "F 54%, Mn 43%", "motion": "stretches Mn–F"}, {"frequency_cm-1": 580, "symmetry": "Bu (⊥ b)", "relative_intensity": 51, "raman_active": false, "kinetic_energy": "F 53%, Mn 43%", "motion": "stretches Mn–F"}, {"frequency_cm-1": 619, "symmetry": "Bg", "relative_intensity": null, "raman_active": true, "kinetic_energy": "H 93%", "motion": "turns H₂O groups"}, {"frequency_cm-1": 690, "symmetry": "Ag", "relative_intensity": null, "raman_active": true, "kinetic_energy": "H 95%", "motion": "turns H₂O groups"}, {"frequency_cm-1": 695, "symmetry": "Bu (⊥ b)", "relative_intensity": 21, "raman_active": false, "kinetic_energy": "H 90%", "motion": "turns H₂O groups"}, {"frequency_cm-1": 741, "symmetry": "Bg", "relative_intensity": null, "raman_active": true, "kinetic_energy": "H 99%", "motion": "turns H₂O groups"}, {"frequency_cm-1": 759, "symmetry": "Au (∥ b)", "relative_intensity": 0, "raman_active": false, "kinetic_energy": "H 97%", "motion": "turns H₂O groups"}, {"frequency_cm-1": 1642, "symmetry": "Bu (⊥ b)", "relative_intensity": 11, "raman_active": false, "kinetic_energy": "H 93%", "motion": "bends H₂O groups"}, {"frequency_cm-1": 1659, "symmetry": "Ag", "relative_intensity": null, "raman_active": true, "kinetic_energy": "H 93%", "motion": "bends H₂O groups"}, {"frequency_cm-1": 3535, "symmetry": "Ag", "relative_intensity": null, "raman_active": true, "kinetic_energy": "H 96%", "motion": "stretches O–H symmetrically"}, {"frequency_cm-1": 3543, "symmetry": "Bu (⊥ b)", "relative_intensity": 65, "raman_active": false, "kinetic_energy": "H 96%", "motion": "stretches O–H symmetrically"}, {"frequency_cm-1": 3590, "symmetry": "Au (∥ b)", "relative_intensity": 100, "raman_active": false, "kinetic_energy": "H 92%", "motion": "stretches O–H antisymmetrically"}, {"frequency_cm-1": 3598, "symmetry": "Bg", "relative_intensity": null, "raman_active": true, "kinetic_energy": "H 92%", "motion": "stretches O–H antisymmetrically"}]}, "ground_state": {"method": "r²SCAN+U", "program": "dft", "energy_above_hull_meV_per_atom": 0, "magnetic_order": "antiferromagnetic"}, "notes_on_the_results": {"notes": ["The Born charges, as means over directions and each element's atoms, are 1.18 for K, 2.88 for Mn, −0.98 for O, 0.53 for H and −1.06 for F. A line's dipole needn't follow from the mean Born charges, since their principal values run from 0.29 to 0.90 for H and from −1.96 to −0.64 for F.", "The lowest vibration at Γ, at 26 cm⁻¹, is too near zero to tell whether the crystal would distort."]}, "run_times": {"this_property": ["r²SCAN+U finite-difference Γ-point phonons with their ground state (22 atoms, 60 k-points, spin-polarised): 20 min on 16 vCPUs (Intel Xeon).", "r²SCAN+U single point with Berry-phase polarisation, 38 runs (22 atoms, 100 k-points, spin-polarised): 13 to 86 s each on 16 vCPUs, summing to 26 min.", "HSE06 single point (22 atoms, 16 k-points, spin-polarised): 1.9 min on 16 vCPUs (AMD EPYC).", "HSE06 DFPT permittivity and Born charges with their ground state (22 atoms, 16 k-points, further k-points of its own for the field's response, spin-polarised): 5.3 min on 32 vCPUs (Intel Xeon).", "Together these used 16 vCPU-hours."]}}